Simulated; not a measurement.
{"series": "an adatom's exchange into the top layer, as the crystal changes (dopant: Be; its sublattice: cation sites; face: (110); cover: none)", "what_changes": "the crystal", "about": "These values are gathered from the members' own records, and the series may have further members that aren't given here. A pair of members is compared in the methods that have both. The methods disagree on it if two put it in opposite orders, each by more than any stated margin, and it's otherwise too close to tell if one is within that margin. Signs are counted likewise. A percentage is null where the mean size is within the margin. Agreement between methods doesn't show that they're right.", "quantities": [{"quantity": "the barrier from the lowest earlier minimum on the surface to the saddle, in eV", "methods_and_checks": ["Plane-wave PAW DFT on slabs in the DFT code, with no zero-point terms. A learned potential proposed the structures, r²SCAN+rVV10 converged them, and any other method is a single point on those. This sort of step hasn't been checked against measurements. Where 17 of our saddles' energies from the gas were set against experiments, mostly for small molecules on silicon and metals, r²SCAN+rVV10 was off by 0.38 eV on average (70% of their mean size), and too low in 16. On the same structures the error was 0.30 eV (55%) in rev-vdW-DF2, 0.28 eV (51%) in RPBE. RPBE has no dispersion term, so can put a state that dispersion binds, as it does a large adsorbed molecule, far too high. The methods' agreement is therefore also counted without it."], "members": [{"member": "AlAs", "r²SCAN+rVV10": 0.6, "HSE06-D3(BJ)": 0.55, "rev-vdW-DF2": 0.45, "RPBE": 0.42}, {"member": "GaAs", "r²SCAN+rVV10": 0.32, "HSE06-D3(BJ)": 0.31, "rev-vdW-DF2": 0.22, "RPBE": 0.2, "ωB97M-V": 0.39}, {"member": "GaP", "r²SCAN+rVV10": 0.43, "HSE06-D3(BJ)": 0.41, "rev-vdW-DF2": 0.36, "RPBE": 0.39, "ωB97M-V": 0.41}, {"member": "GaSb", "r²SCAN+rVV10": 0.2, "HSE06-D3(BJ)": 0.19, "rev-vdW-DF2": 0.11, "RPBE": 0.08}, {"member": "InAs", "r²SCAN+rVV10": 0.3, "HSE06-D3(BJ)": 0.37, "rev-vdW-DF2": 0.21, "RPBE": 0.18, "ωB97M-V": 0.48}, {"member": "InP", "r²SCAN+rVV10": 0.42, "HSE06-D3(BJ)": 0.43, "rev-vdW-DF2": 0.3, "RPBE": 0.3, "ωB97M-V": 0.59}], "agreement": {"margin": 0.03, "all methods but RPBE": {"on_each_member's_sign": {"agree": 6, "disagree": 0}, "on_each_pair's_order": {"agree": 11, "disagree": 2, "too_close_to_tell": 2}}, "all methods": {"on_each_member's_sign": {"agree": 6, "disagree": 0}, "on_each_pair's_order": {"agree": 10, "disagree": 2, "too_close_to_tell": 3}}, "HSE06-D3(BJ) against r²SCAN+rVV10": {"on_each_member's_sign": {"agree": 6, "disagree": 0}, "on_each_pair's_order": {"agree": 13, "disagree": 0, "too_close_to_tell": 2}, "mean_difference": -0.00167, "mean_absolute_difference_as_percent_of_the_mean_size": 7.5, "mean_absolute_difference_in_changes_between_members_as_percent_of_their_mean_size": 27.7}, "rev-vdW-DF2 against r²SCAN+rVV10": {"on_each_member's_sign": {"agree": 6, "disagree": 0}, "on_each_pair's_order": {"agree": 13, "disagree": 0, "too_close_to_tell": 2}, "mean_difference": -0.103, "mean_absolute_difference_as_percent_of_the_mean_size": 27.3, "mean_absolute_difference_in_changes_between_members_as_percent_of_their_mean_size": 20.1}, "ωB97M-V against r²SCAN+rVV10": {"on_each_member's_sign": {"agree": 4, "disagree": 0}, "on_each_pair's_order": {"agree": 2, "disagree": 1, "too_close_to_tell": 3}, "mean_difference": 0.1, "mean_absolute_difference_as_percent_of_the_mean_size": 29.9, "mean_absolute_difference_in_changes_between_members_as_percent_of_their_mean_size": 142.9}, "RPBE against r²SCAN+rVV10": {"on_each_member's_sign": {"agree": 6, "disagree": 0}, "on_each_pair's_order": {"agree": 12, "disagree": 0, "too_close_to_tell": 3}, "mean_difference": -0.117, "mean_absolute_difference_as_percent_of_the_mean_size": 30.8, "mean_absolute_difference_in_changes_between_members_as_percent_of_their_mean_size": 28.1}}}, {"quantity": "the largest rise on the whole way from the reactants to the products, any desorption included, in eV", "methods_and_checks": ["Plane-wave PAW DFT on slabs in the DFT code, with no zero-point terms. A learned potential proposed the structures, r²SCAN+rVV10 converged them, and any other method is a single point on those. This sort of step hasn't been checked against measurements. Where 17 of our saddles' energies from the gas were set against experiments, mostly for small molecules on silicon and metals, r²SCAN+rVV10 was off by 0.38 eV on average (70% of their mean size), and too low in 16. On the same structures the error was 0.30 eV (55%) in rev-vdW-DF2, 0.28 eV (51%) in RPBE. RPBE has no dispersion term, so can put a state that dispersion binds, as it does a large adsorbed molecule, far too high. The methods' agreement is therefore also counted without it."], "members": [{"member": "AlAs", "r²SCAN+rVV10": 0.6, "HSE06-D3(BJ)": 0.55, "rev-vdW-DF2": 0.45, "RPBE": 0.42}, {"member": "GaAs", "r²SCAN+rVV10": 0.32, "HSE06-D3(BJ)": 0.31, "rev-vdW-DF2": 0.22, "RPBE": 0.2, "ωB97M-V": 0.39}, {"member": "GaP", "r²SCAN+rVV10": 0.43, "HSE06-D3(BJ)": 0.41, "rev-vdW-DF2": 0.36, "RPBE": 0.39, "ωB97M-V": 0.41}, {"member": "GaSb", "r²SCAN+rVV10": 0.2, "HSE06-D3(BJ)": 0.19, "rev-vdW-DF2": 0.11, "RPBE": 0.08}, {"member": "InAs", "r²SCAN+rVV10": 0.3, "HSE06-D3(BJ)": 0.37, "rev-vdW-DF2": 0.21, "RPBE": 0.18, "ωB97M-V": 0.48}, {"member": "InP", "r²SCAN+rVV10": 0.42, "HSE06-D3(BJ)": 0.43, "rev-vdW-DF2": 0.3, "RPBE": 0.3, "ωB97M-V": 0.59}], "agreement": {"margin": 0.03, "all methods but RPBE": {"on_each_member's_sign": {"agree": 6, "disagree": 0}, "on_each_pair's_order": {"agree": 11, "disagree": 2, "too_close_to_tell": 2}}, "all methods": {"on_each_member's_sign": {"agree": 6, "disagree": 0}, "on_each_pair's_order": {"agree": 10, "disagree": 2, "too_close_to_tell": 3}}, "HSE06-D3(BJ) against r²SCAN+rVV10": {"on_each_member's_sign": {"agree": 6, "disagree": 0}, "on_each_pair's_order": {"agree": 13, "disagree": 0, "too_close_to_tell": 2}, "mean_difference": -0.00167, "mean_absolute_difference_as_percent_of_the_mean_size": 7.5, "mean_absolute_difference_in_changes_between_members_as_percent_of_their_mean_size": 27.7}, "rev-vdW-DF2 against r²SCAN+rVV10": {"on_each_member's_sign": {"agree": 6, "disagree": 0}, "on_each_pair's_order": {"agree": 13, "disagree": 0, "too_close_to_tell": 2}, "mean_difference": -0.103, "mean_absolute_difference_as_percent_of_the_mean_size": 27.3, "mean_absolute_difference_in_changes_between_members_as_percent_of_their_mean_size": 20.1}, "ωB97M-V against r²SCAN+rVV10": {"on_each_member's_sign": {"agree": 4, "disagree": 0}, "on_each_pair's_order": {"agree": 2, "disagree": 1, "too_close_to_tell": 3}, "mean_difference": 0.1, "mean_absolute_difference_as_percent_of_the_mean_size": 29.9, "mean_absolute_difference_in_changes_between_members_as_percent_of_their_mean_size": 142.9}, "RPBE against r²SCAN+rVV10": {"on_each_member's_sign": {"agree": 6, "disagree": 0}, "on_each_pair's_order": {"agree": 12, "disagree": 0, "too_close_to_tell": 3}, "mean_difference": -0.117, "mean_absolute_difference_as_percent_of_the_mean_size": 30.8, "mean_absolute_difference_in_changes_between_members_as_percent_of_their_mean_size": 28.1}}}, {"quantity": "the reaction energy, in eV", "methods_and_checks": ["Plane-wave PAW DFT on slabs in the DFT code, with no zero-point terms. A learned potential proposed the structures, r²SCAN+rVV10 converged them, and any other method is a single point on those. This sort of step hasn't been checked against measurements. Where 17 of our saddles' energies from the gas were set against experiments, mostly for small molecules on silicon and metals, r²SCAN+rVV10 was off by 0.38 eV on average (70% of their mean size), and too low in 16. On the same structures the error was 0.30 eV (55%) in rev-vdW-DF2, 0.28 eV (51%) in RPBE. RPBE has no dispersion term, so can put a state that dispersion binds, as it does a large adsorbed molecule, far too high. The methods' agreement is therefore also counted without it."], "members": [{"member": "AlAs", "r²SCAN+rVV10": -0.91, "HSE06-D3(BJ)": -0.95, "rev-vdW-DF2": -0.93, "RPBE": -0.95}, {"member": "GaAs", "r²SCAN+rVV10": -1.12, "HSE06-D3(BJ)": -1.19, "rev-vdW-DF2": -1.22, "RPBE": -1.22, "ωB97M-V": -1.09}, {"member": "GaP", "r²SCAN+rVV10": -1.28, "HSE06-D3(BJ)": -1.36, "rev-vdW-DF2": -1.36, "RPBE": -1.33, "ωB97M-V": -1.31}, {"member": "GaSb", "r²SCAN+rVV10": -0.85, "HSE06-D3(BJ)": -0.92, "rev-vdW-DF2": -0.95, "RPBE": -0.95}, {"member": "InAs", "r²SCAN+rVV10": -1.83, "HSE06-D3(BJ)": -1.82, "rev-vdW-DF2": -1.92, "RPBE": -1.97, "ωB97M-V": -1.52}, {"member": "InP", "r²SCAN+rVV10": -1.77, "HSE06-D3(BJ)": -1.81, "rev-vdW-DF2": -1.83, "RPBE": -1.85, "ωB97M-V": -1.63}], "agreement": {"margin": 0.03, "all methods but RPBE": {"on_each_member's_sign": {"agree": 6, "disagree": 0}, "on_each_pair's_order": {"agree": 13, "disagree": 1, "too_close_to_tell": 1}}, "all methods": {"on_each_member's_sign": {"agree": 6, "disagree": 0}, "on_each_pair's_order": {"agree": 13, "disagree": 1, "too_close_to_tell": 1}}, "HSE06-D3(BJ) against r²SCAN+rVV10": {"on_each_member's_sign": {"agree": 6, "disagree": 0}, "on_each_pair's_order": {"agree": 13, "disagree": 0, "too_close_to_tell": 2}, "mean_difference": -0.0483, "mean_absolute_difference_as_percent_of_the_mean_size": 4.0, "mean_absolute_difference_in_changes_between_members_as_percent_of_their_mean_size": 7.5}, "rev-vdW-DF2 against r²SCAN+rVV10": {"on_each_member's_sign": {"agree": 6, "disagree": 0}, "on_each_pair's_order": {"agree": 14, "disagree": 0, "too_close_to_tell": 1}, "mean_difference": -0.075, "mean_absolute_difference_as_percent_of_the_mean_size": 5.8, "mean_absolute_difference_in_changes_between_members_as_percent_of_their_mean_size": 6.9}, "ωB97M-V against r²SCAN+rVV10": {"on_each_member's_sign": {"agree": 4, "disagree": 0}, "on_each_pair's_order": {"agree": 5, "disagree": 1}, "mean_difference": 0.113, "mean_absolute_difference_as_percent_of_the_mean_size": 8.5, "mean_absolute_difference_in_changes_between_members_as_percent_of_their_mean_size": 43.1}, "RPBE against r²SCAN+rVV10": {"on_each_member's_sign": {"agree": 6, "disagree": 0}, "on_each_pair's_order": {"agree": 14, "disagree": 0, "too_close_to_tell": 1}, "mean_difference": -0.085, "mean_absolute_difference_as_percent_of_the_mean_size": 6.6, "mean_absolute_difference_in_changes_between_members_as_percent_of_their_mean_size": 8.8}}}]}